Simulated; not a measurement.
{"formula": "SnI2", "space_group": "C2/m", "property": "Mössbauer parameters", "of": {"nucleus": "119Sn"}, "method": {"name": "r²SCAN+rVV10", "program": "dft", "known_error": "In our tests its isomer shifts missed 27 measured ones by 0.12 mm/s on average, and its splittings were typically a quarter off, and too large for tin(II)."}, "notes": ["The parameters are for atoms at rest. Velocities are for the γ ray of 23.87 keV. The splitting has the sign of eQVzz, for the excited level's tabulated quadrupole moment Q of −132 mb (Stone, IAEA, INDC(NDS)-0833, 2021). A site's number counts its element's sites in the structure's order.", "The isomer shift is against CaSnO₃ or SnO₂, from the density at the nucleus by a straight line that is fitted to the measured shifts of 27 sites. How well it ranks similar crystals hasn't been tested.", "Spin–orbit coupling is left out, which can move the gradients at and beside Sn and I. In our tests it moved some heavy elements' by next to nothing, and Bi's in Bi₂Se₃ by over half.", "The remaining notes are on the crystal's structure and ground state.", "The gap of a halide in r²SCAN+rVV10 is typically 25 to 35% too narrow, by our tests.", "With spin–orbit coupling a gap in r²SCAN+rVV10 is usually too narrow, so it needn't be nearer the real one than the gap without."], "structure": {"cell": {"a": 14.224, "b": 4.447, "c": 10.924, "beta": 92.15}, "sites": [["Sn", "2a", 0, 0, 0], ["Sn", "4i", 0.267, 0, 0.308], ["I", "4i", 0.0787, 0, 0.7308], ["I", "4i", 0.3528, 0, 0.9224], ["I", "4i", 0.3604, 0, 0.5609]], "relaxed_in": "r²SCAN+rVV10", "starting_structure": "a calculated one from the Materials Project"}, "values": {"sites": {"Sn1": {"isomer_shift_mm_per_s": 4.01, "quadrupole_splitting_mm_per_s": -0.32, "Vzz_1e21_V_per_m2": 3.84, "asymmetry": 0.15, "Vzz_axis": "towards a neighbouring I"}, "Sn2": {"isomer_shift_mm_per_s": 3.88, "quadrupole_splitting_mm_per_s": 0.34, "Vzz_1e21_V_per_m2": -4.04, "asymmetry": 0.25, "Vzz_axis": "towards a neighbouring I"}}, "mean_isomer_shift_mm_per_s": 3.92}, "ground_state": {"method": "r²SCAN+rVV10", "program": "dft", "energy_above_hull_meV_per_atom": 0, "magnetic_order": "none"}, "notes_on_the_results": {"notes": ["By Löwdin's projections, Sn1's valence shell holds 1.96 s and 1.69 p electrons, of which the p orbital along the axis of Vzz holds 0.55 electrons, and the two across it 0.57 each on average; Sn2's valence shell holds 1.96 s and 1.68 p electrons, of which the p orbital along the axis of Vzz holds 0.58 electrons, and the two across it 0.55 each on average. These counts move charge from anions to cations, so they compare only between sites with like neighbours, and to about 0.03 electron. In our tests an imbalance of under 0.2 electron followed the gradient poorly. In a few test crystals an s electron was worth about +3.6 mm/s of shift, and a p electron −0.4."]}, "run_times": {"this_property": ["r²SCAN+rVV10 single point with electric field gradients (9 atoms, 108 k-points): 26 s on 4 vCPUs (AMD EPYC).", "r²SCAN+rVV10 single point (9 atoms, 108 k-points): 42 s on 4 vCPUs (AMD EPYC).", "Together these used 4.5 vCPU-minutes."]}}